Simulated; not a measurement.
{"formula": "Zr4SnSbN2", "space_group": "P-6m2", "property": "Bader charges", "method": {"name": "r²SCAN, with Bader's analysis of the density", "program": "our DFT code", "known_error": "In our tests on over 100 crystals, our DFT code's and VASP's mean charges of an element differed by 0.01 e in the median, and by about 0.3 e at most, in perchlorates, where our DFT code's match a calculation with all the electrons."}, "notes": ["A Bader charge is not an oxidation state: in a salt it's usually smaller, and in an alloy it also counts how the atoms share the space.", "Our own script averages the atoms' charges, and gives any maximum of the density on a bond between two like atoms of a non-metal or metalloid to those atoms.", "Electrons between the atoms, as in an electride, count as an atom's unless the density has a maximum there.", "The values leave out spin–orbit coupling."], "structure": {"cell": {"a": 3.403, "c": 13.896}, "sites": [["Zr", "2g", 0, 0, 0.3412], ["Zr", "2h", "1/3", "2/3", 0.1695], ["Sn", "1a", 0, 0, 0], ["Sb", "1d", "1/3", "2/3", 0.5], ["N", "2i", "2/3", "1/3", 0.2547]], "relaxed_in": "r²SCAN", "starting_structure": "a calculated one from the Open Quantum Materials Database"}, "values": {"mean_charges_e": {"Zr": 1.55, "Sn": -1.07, "Sb": -1.17, "N": -1.98}, "mean_basin_volumes_Å3": {"Zr": 14.2, "Sn": 28.8, "Sb": 27.5, "N": 13.1}}, "ground_state": {"method": "r²SCAN", "program": "our DFT code", "energy_above_hull_meV_per_atom": 114, "magnetic_order": "none"}, "run_times": {"this_property": ["Our DFT code, r²SCAN single point with Bader charges (8 atoms, 900 k-points): 16 s on 4 vCPUs (AMD EPYC)."]}}